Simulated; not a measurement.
{"formula": "LaPt3Sn", "space_group": "P4mm", "property": "electric field gradients and quadrupole couplings", "method": {"name": "r²SCAN", "program": "dft", "known_error": "These runs use's own PAW data, which differ from the ground state's."}, "notes": ["The gradients are for atoms at rest. Vzz is the tensor's principal value of largest size. A coupling is the size of eQVzz/h, for the isotope's tabulated quadrupole moment Q (Stone, IAEA, INDC(NDS)-0833, 2021). A site's number counts its element's sites in the structure's order.", "Spin–orbit coupling is left out, which can move the gradients at and beside Pt and Sn. In our tests it moved some heavy elements' by next to nothing, and Bi's in Bi₂Se₃ by over half."], "caution": "Some of these results are doubtful; see the notes after them.", "structure": {"cell": {"a": 4.178, "c": 6.14}, "sites": [["La", "1a", 0, 0, 0], ["Pt", "1b", 0.5, 0.5, 0.0673], ["Pt", "2c", 0.5, 0, 0.3794], ["Sn", "1b", 0.5, 0.5, 0.6465]], "relaxed_in": "r²SCAN", "starting_structure": "a guess, made by putting other elements into another crystal's structure, and relaxing or resizing it with learned potentials"}, "values": {"sites": {"La": {"Vzz_1e21_V_per_m2": 6.51, "asymmetry": 0.0, "isotope": "139La", "quadrupole_coupling_size_MHz": 32.4, "highest_NQR_line_MHz": 6.94}, "Pt1": {"Vzz_1e21_V_per_m2": -27.7, "asymmetry": 0.0, "Vzz_axis": "along c (towards a neighbouring Sn)"}, "Pt2": {"Vzz_1e21_V_per_m2": -4.88, "asymmetry": 0.53, "Vzz_axis": "at right angles to c"}, "Sn": {"Vzz_1e21_V_per_m2": -13.5, "asymmetry": 0.0}}}, "ground_state": {"method": "r²SCAN", "program": "dft", "energy_above_hull_meV_per_atom": 45, "magnetic_order": "none"}, "notes_on_the_results": {"notes": ["By Löwdin's projections in the DFT code, Pt1's d orbitals hold 9.00 electrons, and dxy + dx²−y² − (dxz + dyz)/2 − dz² is +0.03, with z along the axis of Vzz; Pt2's d orbitals hold 9.05 electrons, and dxy + dx²−y² − (dxz + dyz)/2 − dz² is +0.10, with z along the axis of Vzz. These counts move charge from anions to cations, so they compare only between sites with like neighbours, and to about 0.03 electron. A positive imbalance makes Vzz more positive, but uneven p orbitals, which aren't counted, often outweigh it.", "The gradient at Pt1 and Pt2 is what is left of large parts that cancel.", "At La and Sn, a coarser mesh of k-points may change the gradient by up to a quarter, or by 0.04 × 10²¹ V/m² where it is small.", "We haven't compared a gradient at Pt1 and Pt2 with measurement, so the known error doesn't cover it."]}, "run_times": {"this_property": ["r²SCAN single point with electric field gradients (5 atoms, 3,528 k-points): 62 s on 4 vCPUs (Intel Xeon).", "r²SCAN single point with electric field gradients on a coarser k-mesh as a check (5 atoms, 1,694 k-points): 19 s on 4 vCPUs (Intel Xeon).", "r²SCAN single point (5 atoms, 810 k-points): 40 s on 4 vCPUs (Intel Xeon).", "Together these used 8.1 vCPU-minutes."]}}